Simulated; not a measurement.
{"formula": "SrCr10O15", "space_group": "Cmce", "property": "a calculation that gave no result", "of": {"calculation": "magnetocrystalline anisotropy", "settings": {"functional": "r2SCAN", "self-consistent": false}}, "method": {"name": "magnetocrystalline anisotropy, for the crystal as relaxed in r²SCAN+U (U = 1 eV on Cr)", "program": "dft"}, "notes": ["The remaining notes are on the crystal's structure and ground state.", "In our tests on oxides, the gap in r²SCAN with a U missed measured ones by 0.5 eV on average, and was about as often too wide as too narrow.", "r²SCAN+U can choose the wrong magnetic order, or give one to a crystal that really has none."], "caution": "The crystal's structure or ground state is in some doubt; see the notes after the results.", "structure": {"cell": {"a": 11.47, "b": 10.147, "c": 9.369}, "sites": [["Sr", "4a", 0, 0, 0], ["Cr", "8f", 0, 0.1844, 0.3655], ["Cr", "16g", 0.1262, 0.0824, 0.6444], ["Cr", "16g", 0.2452, 0.1644, 0.1161], ["O", "4b", 0.5, 0, 0], ["O", "8d", 0.2533, 0, 0], ["O", "8e", 0.25, 0.3166, 0.25], ["O", "8f", 0, 0.1409, 0.7666], ["O", "16g", 0.1284, 0.2365, 0.5055], ["O", "16g", 0.1299, 0.0922, 0.2562]], "relaxed_in": "r²SCAN+U (U = 1 eV on Cr)", "starting_structure": "a measured one from the Crystallography Open Database"}, "ground_state": {"method": "r²SCAN+U", "program": "dft", "energy_above_hull_meV_per_atom": 65, "magnetic_order": "antiferromagnetic"}, "notes_on_the_results": {"notes": ["The anisotropy is not settled, since the spins' response to spin–orbit coupling comes out unstable. An unstable response may be the method's fault, or the calculated collinear order may be no minimum.", "The remaining notes are on the crystal's structure and ground state.", "The lowest calculated mixture of competing phases rests on the fitted energy of Cr, with which that metal's compounds are usually off by 0.1 eV for each of its atoms, and seldom by over 0.3. Alloys and other metal-rich compounds of Cr are left out in r²SCAN+U, and one of them might lower the mixture.", "In its magnetic order, a distortion strains the crystal by up to 0.4% and shifts atoms by up to 0.06 Å, which is averaged out in the structure that is given."]}, "run_times": {"this_calculation": ["r²SCAN single point with force-theorem magnetic anisotropy, stopped by an error, 2 runs (104 atoms, 3×3×3 k-mesh, spin-polarised): 18 min each on 16 vCPUs (AMD EPYC).", "r²SCAN single point with force-theorem magnetic anisotropy, stopped by an error (104 atoms, 3×3×3 k-mesh, spin-polarised): 30 min on 32 vCPUs (Intel Xeon).", "Together these used 25 vCPU-hours."]}}